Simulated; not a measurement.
{"formula": "Mn2Rh", "space_group": "Pnma", "property": "electric field gradients and quadrupole couplings", "method": {"name": "r²SCAN", "program": "dft", "known_error": "In our tests on 74 crystals, none a known magnet or with a U, 83 quadrupole couplings lay typically 10% from the measured ones, but small ones can be far off, and in four salts with nearly degenerate d orbitals Fe's Mössbauer splittings were mostly 1.6 to 3 times too large."}, "notes": ["The gradients are for atoms at rest. Vzz is the tensor's principal value of largest size. A coupling is the size of eQVzz/h, for the isotope's tabulated quadrupole moment Q (Stone, IAEA, INDC(NDS)-0833, 2021). A site's number counts its element's sites in the structure's order.", "The gradients are those of the magnetic state, whose order, uneven filling of the orbitals or slight distortion can give a site a gradient or an asymmetry that the structure's symmetry forbids. Where it makes a site's atoms differ, the largest is given. An NQR line leaves out the hyperfine field of that order, which would split it.", "The remaining notes are on the crystal's structure and ground state.", "r²SCAN can give a metal moments that are too large, or that the real one lacks, and can choose the wrong order.", "r²SCAN's large moments on Mn made several metals' volumes over 5% too large in our tests."], "caution": "Some of these results are doubtful; see the notes after them.", "values": {"sites": {"Mn1": {"Vzz_1e21_V_per_m2": 2.9, "asymmetry": 0.35, "Vzz_axis": "at 82° to its shortest bond (to Rh)", "isotope": "55Mn", "quadrupole_coupling_size_MHz": 23.2, "highest_NQR_line_MHz": 6.79}, "Mn2": {"Vzz_1e21_V_per_m2": -1.56, "asymmetry": 0.21, "Vzz_axis": "at 48° to its shortest bond (to Rh)", "isotope": "55Mn", "quadrupole_coupling_size_MHz": 12.5, "highest_NQR_line_MHz": 3.71}, "Rh": {"Vzz_1e21_V_per_m2": 3.08, "asymmetry": 0.05}}}, "structure": {"cell": {"a": 5.421, "b": 3.821, "c": 8.118}, "sites": [["Mn", "4c", 0.1117, 0.25, 0.2627], ["Mn", "4c", 0.1354, 0.25, 0.9185], ["Rh", "4c", 0.1367, 0.25, 0.5883]], "relaxed_in": "r²SCAN", "starting_structure": "a calculated one from the Alexandria database"}, "ground_state": {"method": "r²SCAN", "program": "dft", "energy_above_hull_meV_per_atom": 0, "magnetic_order": "antiferromagnetic"}, "notes_on_the_results": {"notes": ["By Löwdin's projections, Mn1's d orbitals hold 5.55 electrons, and dxy + dx²−y² − (dxz + dyz)/2 − dz² is +0.02, with z along the axis of Vzz; Mn2's d orbitals hold 5.52 electrons, and dxy + dx²−y² − (dxz + dyz)/2 − dz² is 0.00, with z along the axis of Vzz. These counts move charge from anions to cations, so they compare only between sites with like neighbours, and to about 0.03 electron. A positive imbalance makes Vzz more positive, but uneven p orbitals, which aren't counted, often outweigh it.", "At Rh, a coarser mesh of k-points may change the gradient by up to a quarter, or by 0.04 × 10²¹ V/m² where it is small."]}, "run_times": {"this_property": ["r²SCAN single point with electric field gradients, 2 runs (12 atoms, spin-polarised): 50 s (528 k-points) and 85 s (1,056 k-points) on 16 vCPUs (AMD EPYC).", "r²SCAN single point (12 atoms, 528 k-points, spin-polarised): 68 s on 16 vCPUs (AMD EPYC).", "Together these used 54 vCPU-minutes."]}}